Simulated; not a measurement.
{"formula": "Li2ZnSnO4", "space_group": "Pc", "property": "spin–orbit splittings at the band edges", "method": {"name": "r²SCAN with spin–orbit coupling", "program": "dft", "known_error": "In our tests on 11 semiconductors with no atom heavier than tellurium, r²SCAN's split-off energies were typically 5% under the measured ones (in Carrier and Wei, arXiv:cond-mat/0403409), while its gaps are usually too narrow, and its spin splittings have had only one test against measurement (Sakano et al., arXiv:1205.3005)."}, "notes": ["The bands, and so the gap, were made self-consistent with spin–orbit coupling, with no atom moved.", "The remaining notes are on the crystal's structure and ground state.", "The gap in r²SCAN is typically 20 to 30% too narrow, by our tests."], "values": {"r²SCAN_gap_without_the_coupling_eV": 2.55, "r²SCAN_gap_with_the_coupling_eV": 2.55, "valence_top_at": "Γ", "conduction_bottom_at": "Γ", "valence_spin_splitting_meV": 0, "valence_spin_splitting_coefficient_α_eV_Å": "under 0.05", "conduction_spin_splitting_meV": 0, "conduction_spin_splitting_coefficient_α_eV_Å": "under 0.05"}, "structure": {"cell": {"a": 5.135, "b": 5.642, "c": 8.283, "beta": 128.31}, "sites": [["Li", "2a", 0, 0.1781, 0], ["Li", "2a", 0.2516, 0.3384, 0.7506], ["Zn", "2a", 0.7503, 0.3425, 0.2493], ["Sn", "2a", 0.4991, 0.1589, 0.5007], ["O", "2a", 0.1115, 0.1675, 0.4977], ["O", "2a", 0.3714, 0.3289, 0.2545], ["O", "2a", 0.6194, 0.1702, 0.0016], ["O", "2a", 0.865, 0.3293, 0.7465]], "relaxed_in": "r²SCAN", "starting_structure": "a guess, made by putting other elements into a known structure and scaling its cell"}, "ground_state": {"method": "r²SCAN", "program": "dft", "energy_above_hull_meV_per_atom": 69, "magnetic_order": "none"}, "notes_on_the_results": {"notes": ["Without the coupling, neither edge is a threefold level that lies clear of the other bands, so no split-off energy is given.", "Spins at the valence edge: the band's two branches lie within 1 meV of each other. Near Γ they have no splitting that is linear in k, or one with a coefficient under 0.05 eV Å. The fit gives about 0.026, which is too small to be resolved here.", "Spins at the conduction edge: the band's two branches lie within 1 meV of each other. Near Γ they have no splitting that is linear in k, or one with a coefficient under 0.05 eV Å."]}, "run_times": {"this_property": ["r²SCAN+SOC single point with band energies (16 atoms, 48 k-points, with a search for the band edges over many further k-points): 56 s on 16 vCPUs (Intel Xeon)."]}}